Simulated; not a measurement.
{"material": "amorphous SiO₂/largely crystalline HfO₂ with an oxide layer of 75% Sr and 25% Te", "family": "dipole layers between amorphous silica and largely crystalline hafnia", "design": {"dopant": "Te", "codopant": "Sr", "share": 75}, "added_cations_1e14_per_cm2": {"Sr": 5.44, "Te": 1.81}, "method": "Learned potentials made this structure. NEP89 quenched the two films, and PET-MAD relaxed them, and then, with every mass set to 25 u, melted the middle of the stack at 5000 K, held it at 3200 K for 4.5 ps, cooled it to 1400 K in 9 ps and then to 100 K, and relaxed it. r²SCAN at 500 eV (PAW, Γ point, dipole correction) then relaxed it for up to 12 steps, towards 0.12 eV/Å. Atoms tagged 0 stayed where the potentials put them, and those tagged 2 moved as one body. The undoped stacks' and crystalline oxides' values were calculated beforehand in the DFT code, with the same PAW files. A threshold shift is the vacuum step of a blank, which is the same stack with a layer of HfO₂, less this stack's.", "check_against_measurements": "This method missed its check: for six elements, differences between mean shifts were 0.32 V off, where 0.25 was allowed and predicting no change gives 0.44. That supports a large change's direction, and not its size. The other quantities are unchecked. Measured with Sr alone, in other stacks: the most negative of five caps of unknown dose (Kirsch et al., Applied Physics Letters, 2008), whose shifts were 0.25 to 0.6 V in size (Sivasubramani et al., VLSI Symposium 2007). No measured shift was compared for Te.", "limits": "There is no silicon channel, gate metal or fixed charge, and the layer was put at the interface by hand. The potentials have no explicit long-range electrostatics. PET-MAD's energies favour large dipoles more than r²SCAN's do, so it probably exaggerates differences between layers. The slab's free faces can set its gap. The melt's height is fixed by an assumed volume for each oxide, which the added thickness mostly repeats.", "note": "This is one small glass. Its step scatters from glass to glass by 0.6 to 1.2 V, depending on the layer, so only the mean of many is a prediction. A state's shares are as the DFT code divides it among the atoms, and another division would give other shares.", "zero_of_the_shifts": "The blank only adds HfO₂ to HfO₂, which should shift nothing, yet its vacuum step lies 0.26 ± 0.05 V from that of the stack with no layer, for an unknown cause. So the zero of these shifts is unsure by about that much, and those from the blank were mostly more negative than the measured ones.", "threshold_shift_of_all_cells_V": {"mean": -1.175, "standard_error": 0.09, "cells": 128, "mean_from_the_stack_with_no_layer": -0.911}, "r2SCAN": {"vacuum_step_hafnia_less_silica_eV": 0.307, "slab_gap_eV": 3.22, "highest_filled_state_shares": {"O": 0.95, "Si": 0.0, "Hf": 0.04, "Sr": 0.0, "Te": 0.0}, "lowest_empty_state_shares": {"O": 0.48, "Si": 0.01, "Hf": 0.05, "Sr": 0.07, "Te": 0.38}, "threshold_shift_V": -1.895, "largest_force_left_eV_per_angstrom": 0.104, "dopants": {"Sr": {"effective_coordination_number": 5.03, "oxygen_bond_angstrom": 2.498, "share_of_its_oxygens_on_Si": 0.19, "share_of_its_oxygens_on_Hf": 0.77}, "Te": {"effective_coordination_number": 3.32, "oxygen_bond_angstrom": 1.907, "share_of_its_oxygens_on_Si": 0.0, "share_of_its_oxygens_on_Hf": 0.86}}, "Si_O_Si_bridges": 46, "oxygens_on_one_Si": 4, "O_O_bonds": 0}, "structure_from_the_learned_potentials": {"cell_angstrom": [10.5, 10.5, 29.0], "elements": "O Si O O Si O O O O O O O Si Si O O Si Si O O Si O O O O O O Si Si O Si Si O Si Si Si O Si O O O Si Si O O O O O Si Si O O Si Si O O O O O O Si O O O O Si O O O O Si O O O O Hf O O Hf O O O O O O O Hf O O O O O O Hf O O O O Hf O O O Hf Hf O O Hf Hf O O O O O O O O Hf O Hf O Hf Hf O Hf O Hf O Hf O Hf Hf O Hf O O Hf O Hf Hf O O Hf O Hf Sr O O Sr O Te Sr O Sr O O O O O Sr Sr O Te", "tags": "111010100010011100000100100111111011000101011111000100100001010010110010122222112211112221212122112212111122211111121222122221212111212122211211111111111111111111", "positions_angstrom": [[1.143, 3.996, 11.828], [1.759, 8.138, 11.788], [8.2, 2.14, 12.062], [10.174, 3.996, 5.042], [5.191, 10.301, 10.893], [6.128, 1.006, 5.52], [5.731, 1.102, 10.096], [4.032, 7.667, 8.143], [0.287, 7.834, 7.358], [8.171, 8.088, 7.707], [6.08, 3.928, 12.594], [9.475, 1.37, 5.433], [5.433, 10.312, 6.414], [3.326, 4.224, 9.372], [9.814, 8.445, 9.675], [8.827, 10.298, 11.245], [9.619, 8.668, 8.107], [2.504, 10.096, 6.676], [2.319, 4.42, 5.42], [2.261, 8.677, 5.873], [0.765, 8.012, 5.813], [6.833, 7.125, 9.707], [1.303, 0.606, 6.303], [10.314, 9.224, 5.202], [8.308, 7.736, 11.746], [5.412, 8.695, 6.096], [7.575, 3.194, 5.344], [2.195, 5.258, 11.686], [3.472, 10.269, 13.346], [2.486, 5.444, 10.083], [6.727, 7.621, 11.226], [8.856, 1.381, 10.835], [10.309, 4.156, 9.605], [4.936, 7.294, 6.839], [5.131, 4.868, 11.766], [0.815, 3.164, 10.42], [6.409, 2.52, 7.646], [6.594, 1.3, 8.707], [6.242, 6.45, 7.286], [2.294, 2.955, 9.714], [8.523, 5.543, 8.266], [9.422, 8.835, 11.178], [10.264, 0.127, 6.087], [8.088, 1.453, 9.369], [10.453, 1.818, 10.643], [4.368, 0.478, 12.101], [5.794, 6.465, 11.917], [6.241, 9.167, 11.491], [9.132, 2.937, 5.75], [0.816, 5.0, 5.674], [6.099, 10.469, 7.897], [2.143, 8.113, 10.212], [6.217, 2.586, 6.021], [9.75, 4.507, 8.139], [2.886, 8.837, 12.7], [9.269, 3.171, 7.354], [0.504, 5.069, 7.272], [4.152, 6.164, 5.962], [0.719, 6.55, 5.11], [4.332, 9.363, 9.982], [3.755, 4.588, 6.193], [3.616, 5.018, 12.436], [2.544, 9.824, 8.268], [3.454, 4.271, 7.757], [0.289, 8.789, 12.043], [7.463, 6.754, 8.279], [4.76, 4.331, 10.204], [4.624, 9.956, 14.402], [3.888, 0.28, 6.273], [4.923, 3.544, 5.694], [3.214, 8.658, 9.129], [9.679, 10.195, 7.55], [4.334, 0.794, 20.2], [2.794, 2.448, 21.938], [0.068, 2.44, 22.133], [4.198, 7.689, 22.428], [2.826, 0.691, 23.889], [8.078, 0.692, 23.89], [9.794, 4.502, 16.838], [4.083, 7.829, 20.34], [0.062, 5.936, 22.137], [8.072, 4.19, 23.904], [0.366, 9.622, 18.868], [1.632, 3.816, 19.832], [6.897, 10.044, 19.363], [3.29, 9.319, 18.349], [9.445, 4.187, 22.428], [2.822, 4.188, 23.899], [0.388, 0.685, 23.948], [9.892, 2.977, 15.378], [2.786, 5.934, 21.941], [8.063, 5.22, 17.374], [8.036, 5.934, 21.943], [8.032, 6.218, 19.271], [8.045, 2.45, 21.943], [0.069, 9.434, 22.129], [5.91, 8.801, 17.07], [3.505, 5.994, 18.278], [1.536, 2.439, 23.521], [8.075, 7.687, 23.894], [1.448, 7.446, 19.806], [5.634, 7.694, 23.958], [4.776, 5.868, 19.818], [8.376, 1.799, 16.417], [6.291, 7.278, 19.49], [9.937, 8.596, 15.76], [4.198, 4.191, 22.428], [6.787, 2.442, 23.525], [5.315, 9.439, 22.136], [1.646, 0.871, 20.192], [9.292, 0.773, 20.298], [9.679, 2.755, 17.882], [9.22, 7.589, 20.375], [4.231, 4.022, 20.379], [4.338, 3.415, 17.707], [0.384, 7.688, 23.953], [6.258, 3.969, 17.192], [5.638, 0.691, 23.951], [9.45, 7.685, 22.425], [5.631, 4.19, 23.957], [8.788, 9.399, 19.601], [4.204, 0.692, 22.424], [2.823, 7.687, 23.896], [6.782, 5.94, 23.528], [5.319, 2.443, 22.135], [0.192, 1.183, 18.818], [5.312, 5.942, 22.142], [2.164, 9.308, 19.958], [2.793, 9.438, 21.94], [0.798, 5.55, 19.908], [7.821, 9.165, 16.572], [2.825, 6.672, 15.77], [1.535, 9.435, 23.52], [6.938, 2.19, 17.735], [8.045, 9.438, 21.941], [3.004, 2.361, 19.589], [0.381, 4.186, 23.954], [9.455, 0.687, 22.423], [6.785, 9.439, 23.523], [0.57, 5.611, 17.835], [8.481, 7.935, 18.062], [1.531, 5.934, 23.525], [8.97, 0.146, 17.607], [5.244, 9.033, 18.974], [8.43, 4.028, 13.45], [7.693, 0.285, 15.301], [7.162, 3.201, 15.427], [6.674, 1.916, 20.029], [9.694, 5.716, 15.054], [9.374, 7.465, 14.392], [6.23, 1.474, 13.635], [1.889, 1.828, 17.855], [4.954, 7.68, 15.012], [5.094, 5.281, 16.024], [6.412, 4.803, 19.15], [7.576, 7.734, 14.974], [1.527, 6.598, 12.274], [2.316, 0.741, 13.787], [1.709, 2.076, 15.484], [1.337, 7.901, 17.26], [9.419, 4.852, 20.034], [3.3, 5.028, 16.643]]}, "structure_after_r2SCAN": {"cell_angstrom": [10.5, 10.5, 29.0], "elements": "O Si O O Si O O O O O O O Si Si O O Si Si O O Si O O O O O O Si Si O Si Si O Si Si Si O Si O O O Si Si O O O O O Si Si O O Si Si O O O O O O Si O O O O Si O O O O Si O O O O Hf O O Hf O O O O O O O Hf O O O O O O Hf O O O O Hf O O O Hf Hf O O Hf Hf O O O O O O O O Hf O Hf O Hf Hf O Hf O Hf O Hf O Hf Hf O Hf O O Hf O Hf Hf O O Hf O Hf Sr O O Sr O Te Sr O Sr O O O O O Sr Sr O Te", "tags": "111010100010011100000100100111111011000101011111000100100001010010110010122222112211112221212122112212111122211111121222122221212111212122211211111111111111111111", "positions_angstrom": [[1.15, 4.004, 11.811], [1.752, 8.153, 11.786], [8.209, 2.192, 12.021], [10.174, 3.996, 5.042], [5.17, 10.32, 10.893], [6.128, 1.006, 5.52], [5.725, 1.113, 10.085], [4.032, 7.667, 8.143], [0.287, 7.834, 7.358], [8.171, 8.088, 7.707], [6.07, 3.959, 12.576], [9.475, 1.37, 5.433], [5.433, 10.312, 6.414], [3.32, 4.238, 9.372], [9.821, 8.462, 9.671], [8.818, 10.321, 11.234], [9.619, 8.668, 8.107], [2.504, 10.096, 6.676], [2.319, 4.42, 5.42], [2.261, 8.677, 5.873], [0.765, 8.012, 5.813], [6.841, 7.149, 9.7], [1.303, 0.606, 6.303], [10.314, 9.224, 5.202], [8.304, 7.767, 11.728], [5.412, 8.695, 6.096], [7.575, 3.194, 5.344], [2.186, 5.278, 11.668], [3.438, 10.303, 13.33], [2.469, 5.459, 10.063], [6.723, 7.652, 11.22], [8.861, 1.4, 10.82], [10.306, 4.159, 9.602], [4.936, 7.294, 6.839], [5.124, 4.9, 11.756], [0.818, 3.165, 10.413], [6.409, 2.52, 7.646], [6.594, 1.3, 8.707], [6.242, 6.45, 7.286], [2.292, 2.966, 9.698], [8.523, 5.543, 8.266], [9.419, 8.862, 11.171], [10.264, 0.127, 6.087], [8.092, 1.446, 9.347], [10.463, 1.813, 10.614], [4.313, 0.507, 12.065], [5.784, 6.492, 11.885], [6.227, 9.192, 11.496], [9.132, 2.937, 5.75], [0.816, 5.0, 5.674], [6.099, 10.469, 7.897], [2.155, 8.118, 10.213], [6.217, 2.586, 6.021], [9.75, 4.507, 8.139], [2.875, 8.854, 12.691], [9.269, 3.171, 7.354], [0.504, 5.069, 7.272], [4.152, 6.164, 5.962], [0.719, 6.55, 5.11], [4.358, 9.364, 9.954], [3.755, 4.588, 6.193], [3.608, 5.053, 12.415], [2.544, 9.824, 8.268], [3.454, 4.271, 7.757], [0.29, 8.822, 12.022], [7.463, 6.754, 8.279], [4.751, 4.363, 10.191], [4.609, 10.019, 14.37], [3.888, 0.28, 6.273], [4.923, 3.544, 5.694], [3.22, 8.661, 9.133], [9.679, 10.195, 7.55], [4.252, 0.9, 20.182], [2.728, 2.551, 21.915], [0.002, 2.543, 22.11], [4.132, 7.792, 22.405], [2.76, 0.794, 23.866], [8.012, 0.795, 23.867], [9.797, 4.556, 16.866], [4.04, 7.934, 20.308], [-0.004, 6.039, 22.114], [8.006, 4.294, 23.881], [0.329, 9.72, 18.84], [1.595, 3.99, 19.838], [6.837, 10.133, 19.334], [3.254, 9.431, 18.312], [9.379, 4.29, 22.406], [2.756, 4.291, 23.876], [0.321, 0.788, 23.925], [9.869, 3.014, 15.381], [2.719, 6.037, 21.918], [8.051, 5.271, 17.331], [7.969, 6.037, 21.92], [7.983, 6.298, 19.225], [7.978, 2.553, 21.92], [0.002, 9.538, 22.106], [5.908, 8.87, 17.027], [3.537, 6.132, 18.179], [1.47, 2.542, 23.498], [8.008, 7.79, 23.871], [1.435, 7.56, 19.769], [5.567, 7.797, 23.935], [4.726, 5.97, 19.788], [8.332, 1.863, 16.395], [6.251, 7.368, 19.463], [9.943, 8.606, 15.757], [4.132, 4.294, 22.405], [6.72, 2.545, 23.502], [5.248, 9.542, 22.114], [1.57, 0.989, 20.187], [9.216, 0.857, 20.268], [9.603, 2.816, 17.878], [9.18, 7.67, 20.342], [4.19, 4.125, 20.343], [4.288, 3.519, 17.624], [0.317, 7.791, 23.93], [6.217, 4.05, 17.144], [5.572, 0.794, 23.928], [9.384, 7.788, 22.402], [5.565, 4.294, 23.934], [8.731, 9.476, 19.574], [4.138, 0.796, 22.402], [2.756, 7.79, 23.873], [6.716, 6.043, 23.506], [5.253, 2.546, 22.112], [0.128, 1.261, 18.815], [5.245, 6.045, 22.119], [2.133, 9.436, 19.933], [2.726, 9.541, 21.917], [0.729, 5.697, 19.93], [7.816, 9.219, 16.527], [2.807, 6.761, 15.693], [1.468, 9.538, 23.498], [6.885, 2.28, 17.701], [7.978, 9.541, 21.918], [2.923, 2.488, 19.604], [0.314, 4.289, 23.932], [9.389, 0.79, 22.4], [6.718, 9.542, 23.5], [0.542, 5.715, 17.831], [8.432, 8.004, 18.03], [1.464, 6.038, 23.502], [8.905, 0.198, 17.579], [5.21, 9.108, 18.929], [8.427, 4.05, 13.488], [7.68, 0.345, 15.251], [7.113, 3.232, 15.374], [6.613, 1.997, 20.01], [9.69, 5.735, 15.044], [9.39, 7.48, 14.396], [6.205, 1.512, 13.633], [1.82, 1.981, 17.869], [4.962, 7.741, 15.01], [5.07, 5.341, 15.914], [6.346, 4.909, 19.079], [7.594, 7.768, 14.928], [1.505, 6.61, 12.255], [2.26, 0.746, 13.77], [1.693, 2.108, 15.5], [1.368, 7.984, 17.254], [9.352, 4.947, 20.001], [3.29, 5.131, 16.579]]}, "run_times": ["melt and quench of 2 cells with the learned potential PET-MAD, 64 runs (162 atoms): 2,706 to 5,179 s each on 4 vCPUs (AMD EPYC, Intel Xeon).", "r²SCAN relaxation, 128 runs (162 atoms): 121 to 1,333 s each on 16 vCPUs (AMD EPYC, Intel Xeon).", "HSE06 single point, 4 runs (162 atoms): 609 to 1,243 s each on 16 vCPUs (AMD EPYC, Intel Xeon)."]}